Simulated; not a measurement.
{"material": "amorphous La₀.₇Si₀.₃O₁.₆₅ on 4H-SiC", "family": "amorphous insulators on GaN and silicon carbide", "design": {"channel": "4H-SiC", "host": "La", "guest": "Si", "share": 0.3, "nitrogen": 0}, "what": "one periodic stack of amorphous La₀.₇Si₀.₃O₁.₆₅ and 4H-SiC(0001), with two interfaces", "formula": "La24C120H24O68Si130", "method": "Quenched from the melt with the learned potential PET-MAD, and partly relaxed in r²SCAN with the channel's inner planes held. The barriers use this stack's line-up, HSE06 edges for the channel, and dielectric-dependent PBE0 edges for the vibrating glass. The channel is two mirrored halves, whose backs are capped with hydrogen and face each other across a gap.", "check_against_measurements": {"summary": "Barriers for holes were compared with 18 photoemission values from three groups, mostly of simple oxides on GaN. A change of insulator within one group's values was 0.63 eV off, against 1.03 eV for predicting no change, but among the metal oxides alone it was hardly better than predicting no change. Barriers for electrons failed the same check (1.6 eV off, no better than no change), and oxynitrides, the interface's own dipole and the other properties are unchecked.", "properties": {"barrier for holes": {"bar": "missed, with an error in a change of 0.63 eV, where 0.5 was allowed and predicting no change gives 1.03", "least_change_taken_as_resolved": "0.65 eV"}}, "failed": {"barrier for electrons": "an error in a change of 1.63 eV, against a bar of 0.50 and 1.60 for predicting no change"}}, "known_limit": "Against 12 measured cases on GaN and SiC, ten of this method's conduction edges were within about 0.8 eV, as often high as low. MgO's was about 3 eV too low, and that of an oxide of Al and Ti 1.5 eV too high. So a change in the barrier for electrons between insulators was no better than predicting none.", "caveats": ["By our own rule, a cell is partly crystallised if its cations' strongest Bragg peak is over half a perfect crystal's. Glassy ones have 0.15 to 0.4 of it, and some lie between.", "The hybrid's gaps of these glasses can miss those of real films by about 2 eV either way. Silica's is 9.9 eV against a measured 8.9 (Afanas'ev and Stesmans, 2000), and MgO's barriers on GaN are 2.3 eV for holes and 0.1 for electrons, against a measured 1.2 and 2.8 (Supardan and colleagues, 2019)."], "quench_ps": 13.8, "partly_crystallised": false, "strongest_bragg_peak_of_the_cations": 0.281, "barriers_ev": {"electrons": 1.631, "holes": 1.27}, "r2scan_gap_at_one_k_point_ev": 1.681, "largest_force_left_ev_angstrom": 0.159, "structure_from_learned_potential": {"lattice_angstrom": [[9.228, 5.328, 0.0], [-9.228, 5.328, 0.0], [0.0, 0.0, 45.341]], "sites_fractional": [["Si", 0.9993, 0.4984, 0.6033], ["Si", 0.1674, 0.8319, 0.6051], ["Si", 0.9999, 0.9989, 0.603], ["Si", 0.1665, 0.3336, 0.6053], ["Si", 0.3347, 0.6668, 0.6048], ["Si", 0.3313, 0.1618, 0.6063], ["Si", 0.4953, 0.4999, 0.6051], ["Si", 0.6665, 0.8308, 0.6055], ["Si", 0.5033, 0.9969, 0.6046], ["Si", 0.667, 0.3313, 0.6031], ["Si", 0.8295, 0.663, 0.6069], ["Si", 0.8337, 0.1656, 0.603], ["C", 0.1655, 0.6647, 0.5908], ["C", 0.3345, 0.9981, 0.591], ["C", 0.1682, 0.1672, 0.5909], ["C", 0.3307, 0.4985, 0.5902], ["C", 0.501, 0.8314, 0.5902], ["C", 0.4987, 0.3314, 0.5919], ["C", 0.6656, 0.664, 0.5912], ["C", 0.8328, 0.9994, 0.5905], ["C", 0.6673, 0.1655, 0.5897], ["C", 0.833, 0.4996, 0.5904], ["C", 0.9979, 0.8296, 0.5915], ["C", 0.0003, 0.3326, 0.5901], ["Si", 0.1665, 0.6663, 0.549], ["Si", 0.3335, 0.9997, 0.5494], ["Si", 0.167, 0.1666, 0.5492], ["Si", 0.3329, 0.4998, 0.549], ["Si", 0.5001, 0.8327, 0.5491], ["Si", 0.4994, 0.3329, 0.5495], ["Si", 0.6664, 0.6661, 0.5495], ["Si", 0.8332, 0.9997, 0.5488], ["Si", 0.6665, 0.1663, 0.5485], ["Si", 0.8333, 0.5004, 0.5488], ["Si", 0.9993, 0.8327, 0.5494], ["Si", 0.0004, 0.3335, 0.5486], ["C", 0.1667, 0.5, 0.5351], ["C", 0.3333, 0.8333, 0.5351], ["C", 0.1667, 1.0, 0.5351], ["C", 0.3333, 0.3333, 0.5351], ["C", 0.5, 0.6667, 0.5351], ["C", 0.5, 0.1667, 0.5351], ["C", 0.6667, 0.5, 0.5351], ["C", 0.8333, 0.8333, 0.5351], ["C", 0.6667, 1.0, 0.5351], ["C", 0.8333, 0.3333, 0.5351], ["C", 0.0, 0.6667, 0.5351], ["C", 0.0, 0.1667, 0.5351], ["Si", 0.1667, 0.5, 0.4933], ["Si", 0.3333, 0.8333, 0.4933], ["Si", 0.1667, 1.0, 0.4933], ["Si", 0.3333, 0.3333, 0.4933], ["Si", 0.5, 0.6667, 0.4933], ["Si", 0.5, 0.1667, 0.4933], ["Si", 0.6667, 0.5, 0.4933], ["Si", 0.8333, 0.8333, 0.4933], ["Si", 0.6667, 1.0, 0.4933], ["Si", 0.8333, 0.3333, 0.4933], ["Si", 0.0, 0.6667, 0.4933], ["Si", 0.0, 0.1667, 0.4933], ["C", 0.1667, 0.6667, 0.4794], ["C", 0.3333, 0.0, 0.4794], ["C", 0.1667, 0.1667, 0.4794], ["C", 0.3333, 0.5, 0.4794], ["C", 0.5, 0.8333, 0.4794], ["C", 0.5, 0.3333, 0.4794], ["C", 0.6667, 0.6667, 0.4794], ["C", 0.8333, 0.0, 0.4794], ["C", 0.6667, 0.1667, 0.4794], ["C", 0.8333, 0.5, 0.4794], ["C", 0.0, 0.8333, 0.4794], ["C", 0.0, 0.3333, 0.4794], ["Si", 0.1667, 0.6667, 0.4378], ["Si", 0.3333, 0.0, 0.4378], ["Si", 0.1667, 0.1667, 0.4378], ["Si", 0.3333, 0.5, 0.4378], ["Si", 0.5, 0.8333, 0.4378], ["Si", 0.5, 0.3333, 0.4378], ["Si", 0.6667, 0.6667, 0.4378], ["Si", 0.8333, 0.0, 0.4378], ["Si", 0.6667, 0.1667, 0.4378], ["Si", 0.8333, 0.5, 0.4378], ["Si", 0.0, 0.8333, 0.4378], ["Si", 0.0, 0.3333, 0.4378], ["C", 1.0, 0.5, 0.424], ["C", 0.1667, 0.8333, 0.424], ["C", 0.0, 0.0, 0.424], ["C", 0.1667, 0.3333, 0.424], ["C", 0.3333, 0.6667, 0.424], ["C", 0.3333, 0.1667, 0.424], ["C", 0.5, 0.5, 0.424], ["C", 0.6667, 0.8333, 0.424], ["C", 0.5, 1.0, 0.424], ["C", 0.6667, 0.3333, 0.424], ["C", 0.8333, 0.6667, 0.424], ["C", 0.8333, 0.1667, 0.424], ["Si", 1.0, 0.5, 0.3823], ["Si", 0.1667, 0.8333, 0.3823], ["Si", 0.0, 0.0, 0.3823], ["Si", 0.1667, 0.3333, 0.3823], ["Si", 0.3333, 0.6667, 0.3823], ["Si", 0.3333, 0.1667, 0.3823], ["Si", 0.5, 0.5, 0.3823], ["Si", 0.6667, 0.8333, 0.3823], ["Si", 0.5, 1.0, 0.3823], ["Si", 0.6667, 0.3333, 0.3823], ["Si", 0.8333, 0.6667, 0.3823], ["Si", 0.8333, 0.1667, 0.3823], ["C", 0.1667, 0.6667, 0.3684], ["C", 0.3333, 0.0, 0.3684], ["C", 0.1667, 0.1667, 0.3684], ["C", 0.3333, 0.5, 0.3684], ["C", 0.5, 0.8333, 0.3684], ["C", 0.5, 0.3333, 0.3684], ["C", 0.6667, 0.6667, 0.3684], ["C", 0.8333, 0.0, 0.3684], ["C", 0.6667, 0.1667, 0.3684], ["C", 0.8333, 0.5, 0.3684], ["C", 0.0, 0.8333, 0.3684], ["C", 0.0, 0.3333, 0.3684], ["H", 0.1667, 0.6667, 0.3448], ["H", 0.3333, 0.0, 0.3448], ["H", 0.1667, 0.1667, 0.3448], ["H", 0.3333, 0.5, 0.3448], ["H", 0.5, 0.8333, 0.3448], ["H", 0.5, 0.3333, 0.3448], ["H", 0.6667, 0.6667, 0.3448], ["H", 0.8333, 0.0, 0.3448], ["H", 0.6667, 0.1667, 0.3448], ["H", 0.8333, 0.5, 0.3448], ["H", 0.0, 0.8333, 0.3448], ["H", 0.0, 0.3333, 0.3448], ["Si", 0.9984, 0.5011, 0.0014], ["Si", 0.167, 0.8325, 0.0005], ["Si", 0.0019, 0.0042, 0.9977], ["Si", 0.1629, 0.3324, 0.0], ["Si", 0.332, 0.6643, 0.003], ["Si", 0.3333, 0.1681, 0.9975], ["Si", 0.5026, 0.5038, 0.9984], ["Si", 0.6699, 0.8363, 0.9985], ["Si", 0.4978, 0.995, 0.9995], ["Si", 0.667, 0.3351, 0.9978], ["Si", 0.8364, 0.6715, 0.9979], ["Si", 0.8319, 0.1675, 0.0036], ["C", 0.1654, 0.6668, 0.0154], ["C", 0.333, 0.0004, 0.0129], ["C", 0.1671, 0.1675, 0.0131], ["C", 0.3328, 0.498, 0.0141], ["C", 0.501, 0.8318, 0.0141], ["C", 0.5004, 0.3343, 0.0124], ["C", 0.6696, 0.6697, 0.013], ["C", 0.8355, 0.001, 0.0138], ["C", 0.6629, 0.1662, 0.0134], ["C", 0.8322, 0.5015, 0.013], ["C", 0.0023, 0.8371, 0.0128], ["C", 0.9991, 0.3358, 0.0148], ["Si", 0.1662, 0.6669, 0.0564], ["Si", 0.3331, 0.0004, 0.055], ["Si", 0.167, 0.1665, 0.0549], ["Si", 0.3336, 0.4992, 0.0556], ["Si", 0.5006, 0.8332, 0.0556], ["Si", 0.5, 0.3335, 0.0545], ["Si", 0.6673, 0.6671, 0.0548], ["Si", 0.8339, 1.0, 0.0555], ["Si", 0.6659, 0.1668, 0.0554], ["Si", 0.8324, 0.5003, 0.0551], ["Si", 0.0003, 0.8343, 0.0549], ["Si", 0.9997, 0.3335, 0.0562], ["C", 0.1667, 0.5, 0.0693], ["C", 0.3333, 0.8333, 0.0693], ["C", 0.1667, 1.0, 0.0693], ["C", 0.3333, 0.3333, 0.0693], ["C", 0.5, 0.6667, 0.0693], ["C", 0.5, 0.1667, 0.0693], ["C", 0.6667, 0.5, 0.0693], ["C", 0.8333, 0.8333, 0.0693], ["C", 0.6667, 1.0, 0.0693], ["C", 0.8333, 0.3333, 0.0693], ["C", 0.0, 0.6667, 0.0693], ["C", 0.0, 0.1667, 0.0693], ["Si", 0.1667, 0.5, 0.1111], ["Si", 0.3333, 0.8333, 0.1111], ["Si", 0.1667, 1.0, 0.1111], ["Si", 0.3333, 0.3333, 0.1111], ["Si", 0.5, 0.6667, 0.1111], ["Si", 0.5, 0.1667, 0.1111], ["Si", 0.6667, 0.5, 0.1111], ["Si", 0.8333, 0.8333, 0.1111], ["Si", 0.6667, 1.0, 0.1111], ["Si", 0.8333, 0.3333, 0.1111], ["Si", 0.0, 0.6667, 0.1111], ["Si", 0.0, 0.1667, 0.1111], ["C", 0.1667, 0.6667, 0.125], ["C", 0.3333, 0.0, 0.125], ["C", 0.1667, 0.1667, 0.125], ["C", 0.3333, 0.5, 0.125], ["C", 0.5, 0.8333, 0.125], ["C", 0.5, 0.3333, 0.125], ["C", 0.6667, 0.6667, 0.125], ["C", 0.8333, 0.0, 0.125], ["C", 0.6667, 0.1667, 0.125], ["C", 0.8333, 0.5, 0.125], ["C", 0.0, 0.8333, 0.125], ["C", 0.0, 0.3333, 0.125], ["Si", 0.1667, 0.6667, 0.1666], ["Si", 0.3333, 0.0, 0.1666], ["Si", 0.1667, 0.1667, 0.1666], ["Si", 0.3333, 0.5, 0.1666], ["Si", 0.5, 0.8333, 0.1666], ["Si", 0.5, 0.3333, 0.1666], ["Si", 0.6667, 0.6667, 0.1666], ["Si", 0.8333, 0.0, 0.1666], ["Si", 0.6667, 0.1667, 0.1666], ["Si", 0.8333, 0.5, 0.1666], ["Si", 0.0, 0.8333, 0.1666], ["Si", 0.0, 0.3333, 0.1666], ["C", 1.0, 0.5, 0.1804], ["C", 0.1667, 0.8333, 0.1804], ["C", 0.0, 0.0, 0.1804], ["C", 0.1667, 0.3333, 0.1804], ["C", 0.3333, 0.6667, 0.1804], ["C", 0.3333, 0.1667, 0.1804], ["C", 0.5, 0.5, 0.1804], ["C", 0.6667, 0.8333, 0.1804], ["C", 0.5, 1.0, 0.1804], ["C", 0.6667, 0.3333, 0.1804], ["C", 0.8333, 0.6667, 0.1804], ["C", 0.8333, 0.1667, 0.1804], ["Si", 1.0, 0.5, 0.2221], ["Si", 0.1667, 0.8333, 0.2221], ["Si", 0.0, 0.0, 0.2221], ["Si", 0.1667, 0.3333, 0.2221], ["Si", 0.3333, 0.6667, 0.2221], ["Si", 0.3333, 0.1667, 0.2221], ["Si", 0.5, 0.5, 0.2221], ["Si", 0.6667, 0.8333, 0.2221], ["Si", 0.5, 1.0, 0.2221], ["Si", 0.6667, 0.3333, 0.2221], ["Si", 0.8333, 0.6667, 0.2221], ["Si", 0.8333, 0.1667, 0.2221], ["C", 0.1667, 0.6667, 0.236], ["C", 0.3333, 0.0, 0.236], ["C", 0.1667, 0.1667, 0.236], ["C", 0.3333, 0.5, 0.236], ["C", 0.5, 0.8333, 0.236], ["C", 0.5, 0.3333, 0.236], ["C", 0.6667, 0.6667, 0.236], ["C", 0.8333, 0.0, 0.236], ["C", 0.6667, 0.1667, 0.236], ["C", 0.8333, 0.5, 0.236], ["C", 0.0, 0.8333, 0.236], ["C", 0.0, 0.3333, 0.236], ["H", 0.1667, 0.6667, 0.2596], ["H", 0.3333, 0.0, 0.2596], ["H", 0.1667, 0.1667, 0.2596], ["H", 0.3333, 0.5, 0.2596], ["H", 0.5, 0.8333, 0.2596], ["H", 0.5, 0.3333, 0.2596], ["H", 0.6667, 0.6667, 0.2596], ["H", 0.8333, 0.0, 0.2596], ["H", 0.6667, 0.1667, 0.2596], ["H", 0.8333, 0.5, 0.2596], ["H", 0.0, 0.8333, 0.2596], ["H", 0.0, 0.3333, 0.2596], ["O", 0.9774, 0.4758, 0.6407], ["O", 0.3154, 0.3024, 0.696], ["O", 0.8841, 0.9739, 0.8955], ["La", 0.9031, 0.1642, 0.9348], ["Si", 0.832, 0.3256, 0.6522], ["La", 0.0083, 0.6973, 0.6793], ["Si", 0.1509, 0.0271, 0.8062], ["O", 0.5782, 0.5473, 0.8089], ["O", 0.4931, 0.9817, 0.964], ["O", 0.7622, 0.3455, 0.7405], ["O", 0.8551, 0.4151, 0.8967], ["O", 0.3371, 0.9551, 0.7333], ["O", 0.0025, 0.3591, 0.8419], ["O", 0.7388, 0.7526, 0.8569], ["O", 0.8325, 0.3317, 0.6875], ["O", 0.8218, 0.0306, 0.8426], ["La", 0.5558, 0.3217, 0.8102], ["La", 0.7603, 0.5332, 0.9221], ["O", 0.0172, 0.5164, 0.9647], ["O", 0.3092, 0.6585, 0.9666], ["O", 0.7112, 0.2182, 0.8015], ["La", 0.478, 0.6093, 0.8485], ["O", 0.8519, 0.6816, 0.9624], ["La", 0.8688, 0.6966, 0.8213], ["O", 0.2731, 0.1415, 0.8955], ["La", 0.6531, 0.8754, 0.688], ["Si", 0.7002, 0.2347, 0.7122], ["O", 0.6718, 0.0754, 0.7157], ["La", 0.2885, 0.5238, 0.6783], ["O", 0.5074, 0.6259, 0.7025], ["Si", 0.7326, 0.4834, 0.745], ["O", 0.5581, 0.4116, 0.7507], ["O", 0.4095, 0.9317, 0.8957], ["O", 0.0863, 0.286, 0.9027], ["La", 0.3418, 0.1822, 0.7372], ["O", 0.2542, 0.3794, 0.7636], ["Si", 0.2425, 0.7776, 0.7309], ["O", 0.0792, 0.6603, 0.8194], ["O", 0.3564, 0.3437, 0.8542], ["La", 0.7133, 0.0048, 0.7928], ["O", 0.5536, 0.2326, 0.7007], ["O", 0.5015, 0.5142, 0.963], ["La", 0.507, 0.14, 0.9282], ["O", 0.7184, 0.8344, 0.7579], ["Si", 0.1041, 0.23, 0.7687], ["La", 0.9324, 0.8528, 0.7392], ["La", 0.0943, 0.1152, 0.6726], ["O", 0.6795, 0.839, 0.6404], ["O", 0.0375, 0.8882, 0.7868], ["La", 0.3165, 0.3806, 0.9285], ["O", 0.0955, 0.115, 0.7437], ["O", 0.6738, 0.334, 0.9619], ["O", 0.5189, 0.0005, 0.6399], ["O", 0.4396, 0.5907, 0.9006], ["La", 0.5718, 0.4556, 0.6807], ["O", 0.6888, 0.3301, 0.6399], ["O", 0.5979, 0.8662, 0.8758], ["O", 0.3214, 0.1507, 0.642], ["O", 0.7779, 0.5839, 0.7153], ["Si", 0.4131, 0.2633, 0.8767], ["O", 0.9521, 0.2259, 0.7723], ["Si", 0.4574, 0.8909, 0.8654], ["O", 0.1973, 0.6584, 0.918], ["La", 0.5018, 0.7911, 0.9281], ["La", 0.0664, 0.5796, 0.8727], ["O", 0.4804, 0.4995, 0.6405], ["O", 0.1665, 0.8054, 0.9635], ["O", 0.4961, 0.7684, 0.8017], ["La", 0.3077, 0.8257, 0.8031], ["O", 0.9679, 0.7201, 0.8961], ["O", 0.8273, 0.6492, 0.6426], ["O", 0.3311, 0.1638, 0.9616], ["La", 0.3687, 0.9948, 0.6751], ["La", 0.0749, 0.9218, 0.9209], ["O", 0.1585, 0.3313, 0.6411], ["O", 0.7882, 0.4594, 0.8339], ["O", 0.2999, 0.7083, 0.7559], ["O", 0.9989, 0.0101, 0.9617], ["O", 0.069, 0.716, 0.7325], ["Si", 0.1645, 0.655, 0.9517], ["O", 0.1419, 0.3281, 0.9648], ["O", 0.6765, 0.853, 0.9632], ["O", 0.264, 0.7351, 0.6966], ["La", 0.9408, 0.4243, 0.7947], ["O", 0.3336, 0.6681, 0.6401], ["O", 0.5125, 0.2176, 0.8586], ["Si", 0.7684, 0.9078, 0.8685], ["O", 0.1214, 0.1646, 0.8012], ["O", 0.1671, 0.8259, 0.6406], ["La", 0.4878, 0.6181, 0.7632], ["O", 0.7013, 0.1165, 0.9103], ["O", 0.3303, 0.7324, 0.8538], ["La", 0.0845, 0.1945, 0.8574], ["O", 0.1399, 0.948, 0.6923], ["O", 0.8367, 0.1851, 0.6398], ["O", 0.8219, 0.5659, 0.7739], ["O", 0.5167, 0.9929, 0.8369], ["O", 0.3165, 0.0832, 0.7946], ["La", 0.7493, 0.2339, 0.8611], ["O", 0.1103, 0.9834, 0.8401], ["O", 0.5194, 0.3653, 0.9035], ["O", 0.879, 0.9384, 0.6951]]}, "structure_after_r2scan": {"lattice_angstrom": [[9.228, 5.328, 0.0], [-9.228, 5.328, 0.0], [0.0, 0.0, 45.341]], "sites_fractional": [["Si", 0.9981, 0.4988, 0.6038], ["Si", 0.1678, 0.8345, 0.606], ["Si", 0.9985, 0.9985, 0.5963], ["Si", 0.1647, 0.3339, 0.6059], ["Si", 0.334, 0.6701, 0.6058], ["Si", 0.3364, 0.1636, 0.6065], ["Si", 0.4948, 0.5005, 0.6058], ["Si", 0.6648, 0.8313, 0.607], ["Si", 0.5038, 0.0005, 0.604], ["Si", 0.667, 0.332, 0.603], ["Si", 0.8249, 0.6602, 0.6061], ["Si", 0.833, 0.1681, 0.6027], ["C", 0.1645, 0.6667, 0.5917], ["C", 0.3334, 0.9986, 0.5909], ["C", 0.1682, 0.1666, 0.5916], ["C", 0.3297, 0.4999, 0.5911], ["C", 0.5012, 0.8328, 0.5907], ["C", 0.4994, 0.3332, 0.5918], ["C", 0.6638, 0.6656, 0.5914], ["C", 0.8317, 0.9999, 0.5909], ["C", 0.6677, 0.1672, 0.5891], ["C", 0.8328, 0.4999, 0.5901], ["C", 0.9968, 0.8296, 0.5917], ["C", 0.0005, 0.3338, 0.5901], ["Si", 0.1667, 0.6667, 0.5496], ["Si", 0.3336, 0.9995, 0.5495], ["Si", 0.1677, 0.1673, 0.5486], ["Si", 0.3326, 0.5006, 0.5496], ["Si", 0.4999, 0.8322, 0.5495], ["Si", 0.5001, 0.3332, 0.5496], ["Si", 0.6651, 0.6659, 0.5498], ["Si", 0.832, 0.9996, 0.5482], ["Si", 0.6667, 0.167, 0.5483], ["Si", 0.8329, 0.4999, 0.5489], ["Si", 0.9993, 0.8318, 0.5486], ["Si", 0.0006, 0.3344, 0.5488], ["C", 0.1667, 0.5, 0.5351], ["C", 0.3333, 0.8333, 0.5351], ["C", 0.1667, 1.0, 0.5351], ["C", 0.3333, 0.3333, 0.5351], ["C", 0.5, 0.6667, 0.5351], ["C", 0.5, 0.1667, 0.5351], ["C", 0.6667, 0.5, 0.5351], ["C", 0.8333, 0.8333, 0.5351], ["C", 0.6667, 1.0, 0.5351], ["C", 0.8333, 0.3333, 0.5351], ["C", 0.0, 0.6667, 0.5351], ["C", 0.0, 0.1667, 0.5351], ["Si", 0.1667, 0.5, 0.4933], ["Si", 0.3333, 0.8333, 0.4933], ["Si", 0.1667, 1.0, 0.4933], ["Si", 0.3333, 0.3333, 0.4933], ["Si", 0.5, 0.6667, 0.4933], ["Si", 0.5, 0.1667, 0.4933], ["Si", 0.6667, 0.5, 0.4933], ["Si", 0.8333, 0.8333, 0.4933], ["Si", 0.6667, 1.0, 0.4933], ["Si", 0.8333, 0.3333, 0.4933], ["Si", 0.0, 0.6667, 0.4933], ["Si", 0.0, 0.1667, 0.4933], ["C", 0.1667, 0.6667, 0.4794], ["C", 0.3333, 0.0, 0.4794], ["C", 0.1667, 0.1667, 0.4794], ["C", 0.3333, 0.5, 0.4794], ["C", 0.5, 0.8333, 0.4794], ["C", 0.5, 0.3333, 0.4794], ["C", 0.6667, 0.6667, 0.4794], ["C", 0.8333, 0.0, 0.4794], ["C", 0.6667, 0.1667, 0.4794], ["C", 0.8333, 0.5, 0.4794], ["C", 0.0, 0.8333, 0.4794], ["C", 0.0, 0.3333, 0.4794], ["Si", 0.1667, 0.6667, 0.4378], ["Si", 0.3333, 0.0, 0.4378], ["Si", 0.1667, 0.1667, 0.4378], ["Si", 0.3333, 0.5, 0.4378], ["Si", 0.5, 0.8333, 0.4378], ["Si", 0.5, 0.3333, 0.4378], ["Si", 0.6667, 0.6667, 0.4378], ["Si", 0.8333, 0.0, 0.4378], ["Si", 0.6667, 0.1667, 0.4378], ["Si", 0.8333, 0.5, 0.4378], ["Si", 0.0, 0.8333, 0.4378], ["Si", 0.0, 0.3333, 0.4378], ["C", 1.0, 0.5, 0.424], ["C", 0.1667, 0.8333, 0.424], ["C", 0.0, 0.0, 0.424], ["C", 0.1667, 0.3333, 0.424], ["C", 0.3333, 0.6667, 0.424], ["C", 0.3333, 0.1667, 0.424], ["C", 0.5, 0.5, 0.424], ["C", 0.6667, 0.8333, 0.424], ["C", 0.5, 1.0, 0.424], ["C", 0.6667, 0.3333, 0.424], ["C", 0.8333, 0.6667, 0.424], ["C", 0.8333, 0.1667, 0.424], ["Si", 1.0, 0.5, 0.3823], ["Si", 0.1667, 0.8333, 0.3823], ["Si", 0.0, 0.0, 0.3823], ["Si", 0.1667, 0.3333, 0.3823], ["Si", 0.3333, 0.6667, 0.3823], ["Si", 0.3333, 0.1667, 0.3823], ["Si", 0.5, 0.5, 0.3823], ["Si", 0.6667, 0.8333, 0.3823], ["Si", 0.5, 1.0, 0.3823], ["Si", 0.6667, 0.3333, 0.3823], ["Si", 0.8333, 0.6667, 0.3823], ["Si", 0.8333, 0.1667, 0.3823], ["C", 0.1667, 0.6667, 0.3684], ["C", 0.3333, 0.0, 0.3684], ["C", 0.1667, 0.1667, 0.3684], ["C", 0.3333, 0.5, 0.3684], ["C", 0.5, 0.8333, 0.3684], ["C", 0.5, 0.3333, 0.3684], ["C", 0.6667, 0.6667, 0.3684], ["C", 0.8333, 0.0, 0.3684], ["C", 0.6667, 0.1667, 0.3684], ["C", 0.8333, 0.5, 0.3684], ["C", 0.0, 0.8333, 0.3684], ["C", 0.0, 0.3333, 0.3684], ["H", 0.1667, 0.6667, 0.3448], ["H", 0.3333, 0.0, 0.3448], ["H", 0.1667, 0.1667, 0.3448], ["H", 0.3333, 0.5, 0.3448], ["H", 0.5, 0.8333, 0.3448], ["H", 0.5, 0.3333, 0.3448], ["H", 0.6667, 0.6667, 0.3448], ["H", 0.8333, 0.0, 0.3448], ["H", 0.6667, 0.1667, 0.3448], ["H", 0.8333, 0.5, 0.3448], ["H", 0.0, 0.8333, 0.3448], ["H", 0.0, 0.3333, 0.3448], ["Si", 0.0005, 0.5037, 0.0014], ["Si", 0.1673, 0.8334, 0.0007], ["Si", 0.0047, 0.0022, 0.9973], ["Si", 0.1652, 0.3313, 0.9993], ["Si", 0.334, 0.665, 0.0024], ["Si", 0.3345, 0.1682, 0.9977], ["Si", 0.5036, 0.5016, 0.9983], ["Si", 0.6678, 0.8326, 0.999], ["Si", 0.4968, 0.9942, 0.9997], ["Si", 0.6701, 0.3358, 0.9976], ["Si", 0.8361, 0.6705, 0.9979], ["Si", 0.8317, 0.1642, 0.0087], ["C", 0.1673, 0.6671, 0.0153], ["C", 0.3335, 0.0004, 0.0132], ["C", 0.1679, 0.1673, 0.0131], ["C", 0.3335, 0.4979, 0.0136], ["C", 0.5011, 0.8319, 0.0142], ["C", 0.5029, 0.3335, 0.0125], ["C", 0.6693, 0.6679, 0.0132], ["C", 0.8362, 0.9994, 0.0135], ["C", 0.6644, 0.1654, 0.0133], ["C", 0.8338, 0.5015, 0.0131], ["C", 0.0018, 0.8355, 0.013], ["C", 0.9988, 0.3344, 0.014], ["Si", 0.1664, 0.6672, 0.0562], ["Si", 0.3328, 1.0, 0.055], ["Si", 0.1677, 0.1666, 0.0547], ["Si", 0.334, 0.499, 0.0552], ["Si", 0.4999, 0.8325, 0.0555], ["Si", 0.5007, 0.3337, 0.0544], ["Si", 0.6668, 0.6664, 0.0547], ["Si", 0.8341, 0.999, 0.056], ["Si", 0.6653, 0.1665, 0.056], ["Si", 0.8327, 0.5008, 0.0549], ["Si", 0.0006, 0.8341, 0.0548], ["Si", 0.0003, 0.334, 0.0565], ["C", 0.1667, 0.5, 0.0693], ["C", 0.3333, 0.8333, 0.0693], ["C", 0.1667, 1.0, 0.0693], ["C", 0.3333, 0.3333, 0.0693], ["C", 0.5, 0.6667, 0.0693], ["C", 0.5, 0.1667, 0.0693], ["C", 0.6667, 0.5, 0.0693], ["C", 0.8333, 0.8333, 0.0693], ["C", 0.6667, 1.0, 0.0693], ["C", 0.8333, 0.3333, 0.0693], ["C", 0.0, 0.6667, 0.0693], ["C", 0.0, 0.1667, 0.0693], ["Si", 0.1667, 0.5, 0.1111], ["Si", 0.3333, 0.8333, 0.1111], ["Si", 0.1667, 1.0, 0.1111], ["Si", 0.3333, 0.3333, 0.1111], ["Si", 0.5, 0.6667, 0.1111], ["Si", 0.5, 0.1667, 0.1111], ["Si", 0.6667, 0.5, 0.1111], ["Si", 0.8333, 0.8333, 0.1111], ["Si", 0.6667, 1.0, 0.1111], ["Si", 0.8333, 0.3333, 0.1111], ["Si", 0.0, 0.6667, 0.1111], ["Si", 0.0, 0.1667, 0.1111], ["C", 0.1667, 0.6667, 0.125], ["C", 0.3333, 0.0, 0.125], ["C", 0.1667, 0.1667, 0.125], ["C", 0.3333, 0.5, 0.125], ["C", 0.5, 0.8333, 0.125], ["C", 0.5, 0.3333, 0.125], ["C", 0.6667, 0.6667, 0.125], ["C", 0.8333, 0.0, 0.125], ["C", 0.6667, 0.1667, 0.125], ["C", 0.8333, 0.5, 0.125], ["C", 0.0, 0.8333, 0.125], ["C", 0.0, 0.3333, 0.125], ["Si", 0.1667, 0.6667, 0.1666], ["Si", 0.3333, 0.0, 0.1666], ["Si", 0.1667, 0.1667, 0.1666], ["Si", 0.3333, 0.5, 0.1666], ["Si", 0.5, 0.8333, 0.1666], ["Si", 0.5, 0.3333, 0.1666], ["Si", 0.6667, 0.6667, 0.1666], ["Si", 0.8333, 0.0, 0.1666], ["Si", 0.6667, 0.1667, 0.1666], ["Si", 0.8333, 0.5, 0.1666], ["Si", 0.0, 0.8333, 0.1666], ["Si", 0.0, 0.3333, 0.1666], ["C", 1.0, 0.5, 0.1804], ["C", 0.1667, 0.8333, 0.1804], ["C", 0.0, 0.0, 0.1804], ["C", 0.1667, 0.3333, 0.1804], ["C", 0.3333, 0.6667, 0.1804], ["C", 0.3333, 0.1667, 0.1804], ["C", 0.5, 0.5, 0.1804], ["C", 0.6667, 0.8333, 0.1804], ["C", 0.5, 1.0, 0.1804], ["C", 0.6667, 0.3333, 0.1804], ["C", 0.8333, 0.6667, 0.1804], ["C", 0.8333, 0.1667, 0.1804], ["Si", 1.0, 0.5, 0.2221], ["Si", 0.1667, 0.8333, 0.2221], ["Si", 0.0, 0.0, 0.2221], ["Si", 0.1667, 0.3333, 0.2221], ["Si", 0.3333, 0.6667, 0.2221], ["Si", 0.3333, 0.1667, 0.2221], ["Si", 0.5, 0.5, 0.2221], ["Si", 0.6667, 0.8333, 0.2221], ["Si", 0.5, 1.0, 0.2221], ["Si", 0.6667, 0.3333, 0.2221], ["Si", 0.8333, 0.6667, 0.2221], ["Si", 0.8333, 0.1667, 0.2221], ["C", 0.1667, 0.6667, 0.236], ["C", 0.3333, 0.0, 0.236], ["C", 0.1667, 0.1667, 0.236], ["C", 0.3333, 0.5, 0.236], ["C", 0.5, 0.8333, 0.236], ["C", 0.5, 0.3333, 0.236], ["C", 0.6667, 0.6667, 0.236], ["C", 0.8333, 0.0, 0.236], ["C", 0.6667, 0.1667, 0.236], ["C", 0.8333, 0.5, 0.236], ["C", 0.0, 0.8333, 0.236], ["C", 0.0, 0.3333, 0.236], ["H", 0.1667, 0.6667, 0.2596], ["H", 0.3333, 0.0, 0.2596], ["H", 0.1667, 0.1667, 0.2596], ["H", 0.3333, 0.5, 0.2596], ["H", 0.5, 0.8333, 0.2596], ["H", 0.5, 0.3333, 0.2596], ["H", 0.6667, 0.6667, 0.2596], ["H", 0.8333, 0.0, 0.2596], ["H", 0.6667, 0.1667, 0.2596], ["H", 0.8333, 0.5, 0.2596], ["H", 0.0, 0.8333, 0.2596], ["H", 0.0, 0.3333, 0.2596], ["O", 0.9746, 0.4745, 0.6413], ["O", 0.3114, 0.3009, 0.6967], ["O", 0.8913, 0.0003, 0.8906], ["La", 0.9096, 0.2625, 0.9311], ["Si", 0.8301, 0.3227, 0.6524], ["La", 0.9837, 0.7018, 0.6791], ["Si", 0.1516, 0.0315, 0.809], ["O", 0.5519, 0.5496, 0.8069], ["O", 0.4951, 0.9872, 0.9642], ["O", 0.7601, 0.3287, 0.7408], ["O", 0.8568, 0.4092, 0.9009], ["O", 0.3197, 0.905, 0.7479], ["O", 0.9894, 0.3582, 0.8402], ["O", 0.7372, 0.7694, 0.8556], ["O", 0.8259, 0.3181, 0.6875], ["O", 0.8134, 0.0425, 0.838], ["La", 0.5531, 0.3376, 0.8082], ["La", 0.7554, 0.5406, 0.9212], ["O", 0.0234, 0.5193, 0.9645], ["O", 0.3155, 0.6652, 0.9658], ["O", 0.7119, 0.2257, 0.8012], ["La", 0.482, 0.6195, 0.8502], ["O", 0.8478, 0.675, 0.9624], ["La", 0.8943, 0.7073, 0.8314], ["O", 0.2643, 0.1551, 0.8966], ["La", 0.6891, 0.8509, 0.6936], ["Si", 0.701, 0.2163, 0.7127], ["O", 0.6865, 0.0612, 0.7171], ["La", 0.2925, 0.5191, 0.6778], ["O", 0.5094, 0.6133, 0.7021], ["Si", 0.7247, 0.464, 0.7444], ["O", 0.5513, 0.3882, 0.7512], ["O", 0.403, 0.9407, 0.8946], ["O", 0.098, 0.3449, 0.8989], ["La", 0.3337, 0.1498, 0.7393], ["O", 0.2641, 0.3575, 0.7632], ["Si", 0.2186, 0.7367, 0.7364], ["O", 0.0802, 0.657, 0.823], ["O", 0.3486, 0.3586, 0.8563], ["La", 0.712, 0.0207, 0.7849], ["O", 0.5448, 0.1959, 0.7023], ["O", 0.5039, 0.5051, 0.963], ["La", 0.496, 0.1442, 0.9284], ["O", 0.7153, 0.8233, 0.7488], ["Si", 0.1046, 0.2211, 0.7682], ["La", 0.9305, 0.8245, 0.746], ["La", 0.1316, 0.1116, 0.6727], ["O", 0.6825, 0.8466, 0.6419], ["O", 0.046, 0.8794, 0.792], ["La", 0.3218, 0.4013, 0.9275], ["O", 0.0848, 0.0924, 0.7455], ["O", 0.6854, 0.3302, 0.9618], ["O", 0.5222, 0.0149, 0.6388], ["O", 0.4686, 0.6146, 0.9023], ["La", 0.5526, 0.4181, 0.6803], ["O", 0.6887, 0.3305, 0.64], ["O", 0.6001, 0.8871, 0.8744], ["O", 0.3325, 0.158, 0.6421], ["O", 0.7622, 0.5554, 0.7137], ["Si", 0.404, 0.2691, 0.8765], ["O", 0.9633, 0.2383, 0.7695], ["Si", 0.4505, 0.8969, 0.8646], ["O", 0.1963, 0.6658, 0.9178], ["La", 0.5244, 0.8242, 0.9275], ["La", 0.0727, 0.5654, 0.8735], ["O", 0.4798, 0.4987, 0.6412], ["O", 0.1664, 0.8085, 0.9638], ["O", 0.5027, 0.7979, 0.7929], ["La", 0.3039, 0.8326, 0.8017], ["O", 0.9521, 0.7188, 0.8917], ["O", 0.8204, 0.6461, 0.6415], ["O", 0.3342, 0.1656, 0.962], ["La", 0.3806, 0.947, 0.6771], ["La", 0.0587, 0.9311, 0.918], ["O", 0.1553, 0.3219, 0.6416], ["O", 0.7742, 0.4615, 0.8369], ["O", 0.2197, 0.6333, 0.7629], ["O", 0.0034, 0.0022, 0.9619], ["O", 0.0538, 0.6998, 0.7294], ["Si", 0.1706, 0.664, 0.9517], ["O", 0.1428, 0.3306, 0.9642], ["O", 0.6751, 0.8465, 0.9639], ["O", 0.2778, 0.714, 0.7042], ["La", 0.9526, 0.4367, 0.7927], ["O", 0.331, 0.6794, 0.6413], ["O", 0.4958, 0.2204, 0.8568], ["Si", 0.7679, 0.9279, 0.8651], ["O", 0.105, 0.1552, 0.8021], ["O", 0.1608, 0.8383, 0.6419], ["La", 0.4755, 0.6074, 0.7624], ["O", 0.692, 0.1156, 0.9122], ["O", 0.3338, 0.732, 0.8541], ["La", 0.0767, 0.2057, 0.8566], ["O", 0.2161, 0.9918, 0.6987], ["O", 0.8355, 0.1846, 0.6392], ["O", 0.8153, 0.5588, 0.7727], ["O", 0.5012, 0.9967, 0.836], ["O", 0.3151, 0.0932, 0.7959], ["La", 0.7302, 0.2306, 0.8568], ["O", 0.1148, 0.9949, 0.8433], ["O", 0.5176, 0.3681, 0.903], ["O", 0.9161, 0.8734, 0.6927]]}, "definitions": "The barrier for holes is the channel's valence edge less the insulator's, and that for electrons is the insulator's conduction edge less the channel's. By our own rule, the glass's valence edge passes over one filled level for every 20 anions, which in oxides usually puts it 0.2 to 0.7 eV under the highest, and with nitrogen can put it further. Its conduction edge passes over up to as many empty levels that are spread over fewer than ten atoms.", "run_times": ["r²SCAN and HSE06 on the channel's crystal (8 atoms): 8 s on 16 vCPUs (Intel Xeon).", "melt, quench and vibrations of the glass with PET-MAD, 6 runs (98 atoms): 1,743 to 2,119 s each on 4 vCPUs (AMD EPYC).", "r²SCAN relaxation of the glass in the DFT code, 6 runs (98 atoms): 202 to 848 s each on 16 vCPUs (AMD EPYC, Intel Xeon).", "levels of the glass in the DFT code, once with HSE06 and twice with dielectric-dependent PBE0, 6 runs (98 atoms): 207 to 514 s each on 16 vCPUs (AMD EPYC).", "melt and quench of the insulator on the channel with PET-MAD, 10 runs (270 atoms): 756 to 2,192 s each on 16 vCPUs (AMD EPYC, Intel Xeon).", "r²SCAN relaxation of the stack in the DFT code, 10 runs (366 atoms): 169 to 411 s each on 16 vCPUs (AMD EPYC, Intel Xeon)."]}